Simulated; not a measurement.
{"formula": "CsAgO", "space_group": "I4/mmm", "property": "point defect", "of": {"defect": "Cl on O's site"}, "method": {"name": "r²SCAN+rVV10 supercell at one k-point, searched from several starting structures in PBEsol, relaxed in VASP, given its energies by single points in our DFT code, corrected for its size, and set against HSE06's band edges", "program": "VASP 6.6.1 for the supercells' structures, with our DFT code for their energies, our DFT code for the band edges and the permittivity, and pydefect 0.10.1 for the correction", "known_error": "Twenty donors' levels were 0.15 eV from measured ones on average, but the seven deeper than 0.1 eV were 0.4 off and the worst 1.4; formation energies were 0.5 eV off for Schottky and Frenkel pairs, nearly all in halides, and a like calculation of neutral oxygen vacancies was 0.8 eV off. All those tests but the oxygen vacancies' had VASP's energies for the supercells, and not our DFT code's. The cells weren't relaxed again in our DFT code, which would usually change the energies only slightly."}, "notes": ["Charges from +1 to −1 were calculated, in a supercell of 48 atoms whose images lie 11.8 Å apart. There, at one mean-value k-point, away from Γ, VASP relaxed eight defect structures with PBEsol, and then, with r²SCAN+rVV10, the best at each charge that the defect held. A relaxation stops, often at its first step in the second functional, once it is predicted to gain under 4 meV more in the first or 8 meV in the second, and that gain is counted. One that runs out of steps may have up to 50 meV left. The size correction (after Kumagai and Oba) uses a static permittivity of 6.4 to 7.0 by axis.", "The remaining notes are on the crystal's structure and ground state.", "A measured crystal that otherwise matches it is reported with a distortion to a lower symmetry, which the calculated one lacks.", "r²SCAN+rVV10 puts Cu's and Ag's filled d levels too high, so such a compound's gap is typically 0.8 to 1.5 eV too narrow, and can close."], "caution": "Some of these results are doubtful; see the notes after them.", "structure": {"cell": {"a": 10.131, "c": 6.129}, "sites": [["Cs", "8i", 0.3036, 0, 0], ["Ag", "8h", 0.3572, 0.3572, 0], ["O", "8j", 0.2144, 0.5, 0]], "relaxed_in": "r²SCAN+rVV10", "starting_structure": "a measured one from the Crystallography Open Database"}, "values": {"host_band_gap_eV": 2.75, "stable_charges": null, "transition_levels": [{"charges": "+1/0", "above_valence_band_eV": null, "below_conduction_band_eV": null}], "formation_energy_with_fermi_level_at_valence_band_top_eV": {"+1": 1.1, "0": null}, "formation_energy_with_fermi_level_in_mid_gap_eV": 2.47, "growth_for_these_energies": {"favours_the_defect": "most", "chemical_potentials_from_elements_at_0_K_eV": {"Cl": -3.13, "O": -1.1}, "in_equilibrium_with": ["elemental Ag", "solid CsCl from the Materials Project"]}}, "ground_state": {"method": "r²SCAN+rVV10", "program": "our DFT code", "energy_above_hull_meV_per_atom": 0, "magnetic_order": "none"}, "notes_on_the_results": {"notes": ["Aligned by the mean electrostatic potential, HSE06's valence-band top lies 0.71 eV below r²SCAN+rVV10's, and its conduction-band bottom 0.26 eV above r²SCAN+rVV10's, whose gap is 1.77 eV with the supercell's settings. Unless it is said below, a deep level stays put while those edges move, so its depth changes by that edge's shift.", "The formation energies and levels are from single points in our DFT code with r²SCAN+rVV10, at the same k-point, on the structures that VASP relaxed: the perfect cell's and the defect's at charges of +1, 0 and −1. The elements' energies are our DFT code's too, as the chemical potentials are. The structures, the spins, the orbitals that decide which states count and the trapped electron's binding are VASP's. So are r²SCAN's own gap and band edges above.", "The level (+1/0) isn't settled: at a charge of 0, the search for a trapped electron found only one that has at most a quarter of its orbital on any one atom, and whose depth this method can't give. Such a carrier can still be a small polaron that one atom shares with its neighbours. By r²SCAN or r²SCAN+rVV10, with the self-interaction taken out, most that we examined had over two thirds of their orbital on seven atoms. Whatever that state's energy, the charges +1 and −1 cross 2.26 eV above the valence-band top and 0.49 eV below the conduction-band bottom, so the donor level is at least that deep.", "At a charge of +1, it has 2 Ag at 2.36 Å and 4 Cs at 3.21 to 3.28 Å, where O had 2 Ag at 2.05 Å and 4 Cs at 2.95 to 3.07 Å. At a charge of −1, it has 4 Cs at 3.02 to 3.28 Å and 2 Ag at 3.05 Å, where O had 2 Ag at 2.05 Å and 4 Cs at 2.95 to 3.07 Å, and lies 0.8 Å off the site.", "These further numbers aren't settled. A state at a charge of 0 isn't counted, since a carrier might trap itself more deeply. If it is counted, then by r²SCAN+rVV10's own states, at +1, 0 and −1, (+1/0) lies 0.60 eV below the conduction-band bottom, and (0/−1) lies 0.38 eV below the conduction-band bottom. At a charge of 0 the search for a trapped electron found one that is bound by 1.01 eV, but only 23% of it lies on its leading atom. The distortion that traps the electron costs 0.83 eV, so that its light would peak at 0.91 eV.", "Whether a charge more negative than 0 is stable isn't known, since that turns on an energy that this method can't give.", "These numbers aren't settled, and are only for information. The charges that came out stable are +1 and −1. With the Fermi level at the valence-band top, the formation energy came out at 3.72 eV or less at a charge of 0 and 5.61 eV at −1. A bound isn't a run's energy, but that of the next charge with a weakly bound carrier added. Counted from the valence-band top, the runs put the level (+1/−1) at 2.26 eV.", "Cl₂ and O₂ are taken as no richer than at 1000 K and 1 bar, and all else is at 0 K. The supercell's shape and volume were held, and the strain around this Cl reaches its images, so the formation energies may be too high or too low.", "Only the nearest neighbours are listed, so longer bonds may be left out. HSE06 often makes so wide a gap too narrow, by a few tenths of an eV or, in the widest, by over 2 eV, so levels may lie further from one edge or both than is given, and one just inside the true gap may be missed. The edges' error also passes into the formation energies of charged states, and of those with a shallow or localised carrier.", "The remaining notes are on the crystal's structure and ground state.", "The crystal's relaxation began in space group I4/m with 12 atoms in the primitive cell, and ended within 0.03 Å of the higher symmetry of space group I4/mmm.", "Learned potentials relaxed some other structures of this formula and put them higher, and DFT didn't calculate them, so one may still be lower."]}, "run_times": {"this_property": ["Our DFT code, r²SCAN single point, 2 runs (12 atoms): 8 s (32 k-points) and 17 s (160 k-points) on 4 vCPUs (AMD EPYC).", "Our DFT code, r²SCAN single point with band energies, 2 runs (12 atoms, 32 k-points): 7 s (bands at 3 k-points) and 16 s (bands at 34 k-points) on 4 vCPUs (AMD EPYC).", "Our DFT code, HSE06 single point (12 atoms, 45 k-points): 41 s on 16 vCPUs (AMD EPYC).", "Our DFT code, r²SCAN single point with band energies (12 atoms, 81 k-points, bands at 4 k-points): 13 s on 4 vCPUs (AMD EPYC).", "Our DFT code, r²SCAN DFPT Γ-point phonons, permittivity and Born charges with their ground state (12 atoms, 45 k-points, further k-points of its own for the field's response): 34 s on 16 vCPUs (AMD EPYC).", "pydefect, finite-size charge corrections, 10 runs: 2 s each on 4 vCPUs (Intel Xeon), summing to 20 s.", "Our DFT code, r²SCAN+rVV10 single point, 4 runs (48 atoms, 1 k-point): from 25 s to 41 s (spin-polarised) on 4 vCPUs (Intel Xeon), summing to 2.0 min.", "Our DFT code, r²SCAN+rVV10 single point with band energies (12 atoms, 81 k-points, bands at 4 k-points): 10 s on 4 vCPUs (Intel Xeon).", "Its runs, timed or not, include those on the perfect crystal, and any on an element, but not those behind its hull of competing phases."]}}